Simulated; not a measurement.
{"series": "Ga on the Si site of amorphous SiO₂ in a stack of amorphous SiO₂ on amorphous InGaZnO₄ (model 2), by its depth at interface 1, amorphous InGaZnO₄ under amorphous SiO₂", "what_changes": "its depth, and with it the local bonds and strain, and the potential of any built-in field, which in a glass is an accident of this small cell", "about": "These values are gathered from the members' own records, and the series may have further members that aren't given here. A pair of members is compared in the methods that have both. The methods disagree on it if two put it in opposite orders, each by more than any stated margin, and it's otherwise too close to tell if one is within that margin. Signs are counted likewise. A percentage is null where the mean size is within the margin. Agreement between methods doesn't show that they're right.", "quantities": [{"quantity": "the level 0/−1, in eV over the valence edge of amorphous InGaZnO₄", "methods_and_checks": ["Plane-wave PAW DFT, with waves that fade out about a cutoff of 510 eV and end at 561, the one k-point (¼, ¼, ¼) and 0.01 eV of Gaussian smearing. The meta-GGA r²SCAN and the screened hybrid HSE06 each relaxed all the atoms, at a fixed lattice. Each cell is a periodic stack of 200 to 350 atoms or so, and a charge's images are corrected for in a model of layered dielectrics. Each charge has the lowest form that a search found near that site with the charge kept at the defect. Where a level lies outside the stack's gap, one of its charges is only metastable, and may lie several eV over a form that gives its carrier to the bands. A layer's band edges are calculated apart, in the same functional on a k-mesh, and lined up by the potential at its inner atoms. They are the bulk material's, and lack a thin layer's confinement, though a monolayer's are those of the lone sheet. A crystal's have r²SCAN's shift from spin–orbit coupling, which nothing else has, and a glass's lie in the tails of its bands. Against 10 measured levels of dangling bonds at Si and SiC under SiO₂, HSE06 was 0.58 eV off on average (28% of the gap). That failed our check, as it did no better between like cases than predicting no change. On Si its +1/0 levels were on average 0.31 eV too low (28%), and its 0/−1 levels 0.13 eV too high (12%). On SiC those of a C adatom over a second-layer C, which may not be the measured centre, were 2.01 eV too high (62%). Against 46 measured levels of main-group defects in bulk crystals, placed in the middle of such stacks' channels, HSE06 gave a value for 43, and was 0.13 eV off on average (7% of the gap). That missed our marks, but beat predicting no change between like cases. Against 24 measured levels of transition metals placed likewise, HSE06 was 0.18 eV off on average (13% of the gap). That passed our check. Against 9 measured levels in insulators, which are less surely assigned, HSE06 gave a value for 7, and was 0.54 eV off on average (8% of the insulator's calculated gap), mostly too low. That missed our marks, but beat predicting no change between like cases. Against 36 measured valence offsets at insulators, HSE06 was 0.73 eV off on average (36% of their size), mostly too low. That missed our marks, but beat predicting no change between like cases. HSE06's isotropic hyperfine couplings were a median of 22% from 9 measured ones. That missed our marks, but beat predicting no change between like cases."], "members": [{"member": "0.6 Å into the amorphous SiO₂ from interface 1, amorphous InGaZnO₄ under amorphous SiO₂ (at Si157, which was bonded to four O)", "HSE06": 0.91, "HISS": 1.37, "TASK": -0.1, "r²SCAN": 0.16}, {"member": "2.8 Å into the amorphous SiO₂ from interface 1, amorphous InGaZnO₄ under amorphous SiO₂ (at Si156, which was bonded to four O)", "note": "In HSE06 these two charges are never the lowest together. In HSE06's charge +1 the stack's own anions have bonded to each other (O90–O177), which takes two holes. A level that makes such a bond may be the stack's own, and the search reaches it beside only some defects. ", "HSE06": 0.65, "HISS": 1.05, "TASK": -0.36}, {"member": "5.7 Å into the amorphous SiO₂ from interface 1, amorphous InGaZnO₄ under amorphous SiO₂ (at Si152, which was bonded to four O)", "HSE06": 0.31, "HISS": 0.72, "TASK": -0.45}], "agreement": {"margin": 0.05, "HISS against HSE06": {"on_each_member's_sign": {"agree": 3, "disagree": 0}, "on_each_pair's_order": {"agree": 3, "disagree": 0}, "mean_difference": 0.423, "mean_absolute_difference_as_percent_of_the_mean_size": 67.9, "mean_absolute_difference_in_changes_between_members_as_percent_of_their_mean_size": 10.0}, "TASK against HSE06": {"on_each_member's_sign": {"agree": 0, "disagree": 3}, "on_each_pair's_order": {"agree": 3, "disagree": 0}, "mean_difference": -0.927, "mean_absolute_difference_as_percent_of_the_mean_size": 148.7, "mean_absolute_difference_in_changes_between_members_as_percent_of_their_mean_size": 41.7}}}, {"quantity": "the formation energy of charge 0, in eV, with atoms exchanged with their elements", "methods_and_checks": ["Plane-wave PAW DFT, with waves that fade out about a cutoff of 510 eV and end at 561, the one k-point (¼, ¼, ¼) and 0.01 eV of Gaussian smearing. The meta-GGA r²SCAN and the screened hybrid HSE06 each relaxed all the atoms, at a fixed lattice. Each cell is a periodic stack of 200 to 350 atoms or so, and a charge's images are corrected for in a model of layered dielectrics. Each charge has the lowest form that a search found near that site with the charge kept at the defect. Where a level lies outside the stack's gap, one of its charges is only metastable, and may lie several eV over a form that gives its carrier to the bands. A layer's band edges are calculated apart, in the same functional on a k-mesh, and lined up by the potential at its inner atoms. They are the bulk material's, and lack a thin layer's confinement, though a monolayer's are those of the lone sheet. A crystal's have r²SCAN's shift from spin–orbit coupling, which nothing else has, and a glass's lie in the tails of its bands. Against 10 measured levels of dangling bonds at Si and SiC under SiO₂, HSE06 was 0.58 eV off on average (28% of the gap). That failed our check, as it did no better between like cases than predicting no change. On Si its +1/0 levels were on average 0.31 eV too low (28%), and its 0/−1 levels 0.13 eV too high (12%). On SiC those of a C adatom over a second-layer C, which may not be the measured centre, were 2.01 eV too high (62%). Against 46 measured levels of main-group defects in bulk crystals, placed in the middle of such stacks' channels, HSE06 gave a value for 43, and was 0.13 eV off on average (7% of the gap). That missed our marks, but beat predicting no change between like cases. Against 24 measured levels of transition metals placed likewise, HSE06 was 0.18 eV off on average (13% of the gap). That passed our check. Against 9 measured levels in insulators, which are less surely assigned, HSE06 gave a value for 7, and was 0.54 eV off on average (8% of the insulator's calculated gap), mostly too low. That missed our marks, but beat predicting no change between like cases. Against 36 measured valence offsets at insulators, HSE06 was 0.73 eV off on average (36% of their size), mostly too low. That missed our marks, but beat predicting no change between like cases. HSE06's isotropic hyperfine couplings were a median of 22% from 9 measured ones. That missed our marks, but beat predicting no change between like cases."], "members": [{"member": "0.6 Å into the amorphous SiO₂ from interface 1, amorphous InGaZnO₄ under amorphous SiO₂ (at Si157, which was bonded to four O)", "HSE06": 5.06, "HISS": 5.34, "r²SCAN": 4.89}, {"member": "2.8 Å into the amorphous SiO₂ from interface 1, amorphous InGaZnO₄ under amorphous SiO₂ (at Si156, which was bonded to four O)", "note": "In HSE06's charge +1 the stack's own anions have bonded to each other (O90–O177), which takes two holes. A level that makes such a bond may be the stack's own, and the search reaches it beside only some defects. ", "HSE06": 6.02, "HISS": 6.39}, {"member": "5.7 Å into the amorphous SiO₂ from interface 1, amorphous InGaZnO₄ under amorphous SiO₂ (at Si152, which was bonded to four O)", "HSE06": 5.91, "HISS": 6.21}], "agreement": {"margin": 0.05, "all methods": {"on_each_member's_sign": {"agree": 3, "disagree": 0}, "on_each_pair's_order": {"agree": 3, "disagree": 0}}, "HISS against HSE06": {"on_each_member's_sign": {"agree": 3, "disagree": 0}, "on_each_pair's_order": {"agree": 3, "disagree": 0}, "mean_difference": 0.317, "mean_absolute_difference_as_percent_of_the_mean_size": 5.6, "mean_absolute_difference_in_changes_between_members_as_percent_of_their_mean_size": 9.4}}}, {"quantity": "the formation energy of charge −1, in eV, with atoms exchanged with their elements and the Fermi level at the valence edge of amorphous InGaZnO₄", "methods_and_checks": ["Plane-wave PAW DFT, with waves that fade out about a cutoff of 510 eV and end at 561, the one k-point (¼, ¼, ¼) and 0.01 eV of Gaussian smearing. The meta-GGA r²SCAN and the screened hybrid HSE06 each relaxed all the atoms, at a fixed lattice. Each cell is a periodic stack of 200 to 350 atoms or so, and a charge's images are corrected for in a model of layered dielectrics. Each charge has the lowest form that a search found near that site with the charge kept at the defect. Where a level lies outside the stack's gap, one of its charges is only metastable, and may lie several eV over a form that gives its carrier to the bands. A layer's band edges are calculated apart, in the same functional on a k-mesh, and lined up by the potential at its inner atoms. They are the bulk material's, and lack a thin layer's confinement, though a monolayer's are those of the lone sheet. A crystal's have r²SCAN's shift from spin–orbit coupling, which nothing else has, and a glass's lie in the tails of its bands. Against 10 measured levels of dangling bonds at Si and SiC under SiO₂, HSE06 was 0.58 eV off on average (28% of the gap). That failed our check, as it did no better between like cases than predicting no change. On Si its +1/0 levels were on average 0.31 eV too low (28%), and its 0/−1 levels 0.13 eV too high (12%). On SiC those of a C adatom over a second-layer C, which may not be the measured centre, were 2.01 eV too high (62%). Against 46 measured levels of main-group defects in bulk crystals, placed in the middle of such stacks' channels, HSE06 gave a value for 43, and was 0.13 eV off on average (7% of the gap). That missed our marks, but beat predicting no change between like cases. Against 24 measured levels of transition metals placed likewise, HSE06 was 0.18 eV off on average (13% of the gap). That passed our check. Against 9 measured levels in insulators, which are less surely assigned, HSE06 gave a value for 7, and was 0.54 eV off on average (8% of the insulator's calculated gap), mostly too low. That missed our marks, but beat predicting no change between like cases. Against 36 measured valence offsets at insulators, HSE06 was 0.73 eV off on average (36% of their size), mostly too low. That missed our marks, but beat predicting no change between like cases. HSE06's isotropic hyperfine couplings were a median of 22% from 9 measured ones. That missed our marks, but beat predicting no change between like cases."], "members": [{"member": "0.6 Å into the amorphous SiO₂ from interface 1, amorphous InGaZnO₄ under amorphous SiO₂ (at Si157, which was bonded to four O)", "HSE06": 5.97, "HISS": 6.71, "r²SCAN": 5.05}, {"member": "1.6 Å into the amorphous SiO₂ from interface 1, amorphous InGaZnO₄ under amorphous SiO₂ (at Si174, which was bonded to four O)", "HSE06": 6.14, "HISS": 6.82, "r²SCAN": 5.36}, {"member": "2.8 Å into the amorphous SiO₂ from interface 1, amorphous InGaZnO₄ under amorphous SiO₂ (at Si156, which was bonded to four O)", "note": "In HSE06's charge +1 the stack's own anions have bonded to each other (O90–O177), which takes two holes. A level that makes such a bond may be the stack's own, and the search reaches it beside only some defects. ", "HSE06": 6.67, "HISS": 7.44, "r²SCAN": 5.77}, {"member": "5.7 Å into the amorphous SiO₂ from interface 1, amorphous InGaZnO₄ under amorphous SiO₂ (at Si152, which was bonded to four O)", "HSE06": 6.22, "HISS": 6.93, "r²SCAN": 5.37}], "agreement": {"margin": 0.05, "all methods": {"on_each_member's_sign": {"agree": 4, "disagree": 0}, "on_each_pair's_order": {"agree": 5, "disagree": 0, "too_close_to_tell": 1}}, "HISS against HSE06": {"on_each_member's_sign": {"agree": 4, "disagree": 0}, "on_each_pair's_order": {"agree": 6, "disagree": 0}, "mean_difference": 0.725, "mean_absolute_difference_as_percent_of_the_mean_size": 11.6, "mean_absolute_difference_in_changes_between_members_as_percent_of_their_mean_size": 13.8}, "r²SCAN against HSE06": {"on_each_member's_sign": {"agree": 4, "disagree": 0}, "on_each_pair's_order": {"agree": 5, "disagree": 0, "too_close_to_tell": 1}, "mean_difference": -0.862, "mean_absolute_difference_as_percent_of_the_mean_size": 13.8, "mean_absolute_difference_in_changes_between_members_as_percent_of_their_mean_size": 21.6}}}]}